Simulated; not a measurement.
{"formula": "Ba3Fe2IrO9", "space_group": "P-3m1", "property": "magnetic ordering temperature, exchange couplings and magnons", "method": {"name": "r²SCAN linear response, with a classical Monte Carlo", "program": "The DFT code and UppASD 6.0.2"}, "notes": ["These values belong to the calculated collinear order, which may well not be the real one, and another order would have others.", "The spins are turned slightly, with all the electrons free to relax, and the energy is mapped on E = −Σ J e·e over pairs of unit vectors, so a positive J favours parallel spins.", "The response leaves out the U with which the crystal was relaxed.", "The model leaves out anisotropy, which can hold a collinear order against a small gain.", "The Curie–Weiss temperature is much rougher than an ordering temperature, and can have the wrong sign where couplings compete.", "A coupling's neighbours are the number of such pairs that an atom of its first site has, on average.", "An element's sites are numbered as they come in the structure.", "The values leave out spin–orbit coupling.", "The remaining notes are on the crystal's structure and ground state.", "The magnetic orders were compared without spin–orbit coupling, which is strong on Ir, and can change which is lowest.", "r²SCAN+U can choose the wrong magnetic order, or give one to a crystal that really has none."], "caution": "Some of these results are doubtful; see the notes after them.", "structure": {"cell": {"a": 5.705, "c": 7.004}, "sites": [["Ba", "1a", 0, 0, 0], ["Ba", "2d", "1/3", "2/3", 0.3348], ["Fe", "2d", "1/3", "2/3", 0.8558], ["Ir", "1b", 0, 0, 0.5], ["O", "3e", 0.5, 0, 0], ["O", "6i", 0.1612, 0.8388, 0.6597]], "relaxed_in": "r²SCAN+U (U = 2.5 eV on Fe)", "starting_structure": "a calculated one from the Alexandria database"}, "values": {"neel_temperature_K": null, "mean_field_temperature_K": null, "curie_weiss_temperature_K": -863, "model_keeps_the_order": false, "magnon_bandwidth_meV": null, "mean_spins_with_what_they_induce_μB": {"Fe": 4.66, "Ir": 3.08}, "chief_couplings": [{"pair": "Fe–Fe", "distance_Å": 3.86, "neighbours": 3, "spins": "opposed", "J_meV": -77.4}, {"pair": "Fe–Ir", "distance_Å": 4.13, "neighbours": 3, "spins": "parallel", "J_meV": -0.7}, {"pair": "Fe–Ir", "distance_Å": 5.59, "neighbours": 3, "spins": "opposed", "J_meV": -4.5}, {"pair": "Ir–Ir", "distance_Å": 5.71, "neighbours": 6, "spins": "parallel", "J_meV": -8.3}]}, "ground_state": {"method": "r²SCAN+U", "program": "dft", "energy_above_hull_meV_per_atom": 9, "magnetic_order": "antiferromagnetic"}, "notes_on_the_results": {"notes": ["In this calculation it is an insulator. The moment on O2 (0.28 μB) counts as induced, and not as a spin. Induced moments are by Hirshfeld's partitioning.", "All of one atom's couplings add up to: Fe +234, Ir −24.6 meV. In such a sum each counts as positive where it favours this order. The model fades them out between 7 and 14 Å, and each sum is of the faded ones, though the chief couplings are given whole. In the model, parallel spins lie 172 meV per spin above this order, with the structure held.", "Cooled in UppASD, the model ends in a spiral or canted state, 10 meV per spin below this order. That gain is 12.3% of the cooled state's energy. In that state the Fe–Ir pairs at 5.59 Å that are opposed in this order have a mean cosine of 0.00, and the Ir–Ir pairs at 5.71 Å that are parallel in this order have a mean cosine of −0.50.", "In a classical Monte Carlo (UppASD) the cooled state orders at 482 K, against 928 K in mean field. Since that state isn't the collinear order that was calculated, neither of its temperatures is given as a value. Couplings from small turns may not hold so far from the calculated order, so they suggest only that turning some spins would lower it.", "The response is on a k-mesh of 72 points, with a smearing of 0.05 eV.", "With the same couplings, quantum spins that all had one S would have mean-field and Curie–Weiss temperatures (S + 1)/S times as large as these classical ones. But the model's moments differ in size, and if the real spins do too, no such factor holds.", "For Cr, Mn, Fe and Ni, r²SCAN's couplings are usually too strong (judging by Alaei et al., arXiv:2504.15764). Classical spins order too low, which partly hides that in the temperature.", "The remaining notes are on the crystal's structure and ground state.", "The crystal lies 9 meV per atom above another structure of this formula, one built by analogy with a form of Ba₃Fe₂TiO₉, in space group P6_3mc.", "The crystal has moments on Ir, which has no U, and in our tests on such compounds the gap in r²SCAN+U was typically a third of HSE06's."]}, "run_times": {"this_property": ["r²SCAN single point (30 atoms, 50 k-points, spin-polarised, light settings): 10 s on 16 vCPUs (AMD EPYC).", "r²SCAN single point with exchange couplings (30 atoms, 72 k-points, spin-polarised): 5.2 min on 16 vCPUs (Intel Xeon).", "UppASD, classical Heisenberg Monte Carlo temperature scan with the model's ground state (6 spins and 522 couplings per cell, supercells of some thousands of spins): 14 min on 2 vCPUs (AMD EPYC).", "Together these used 1.9 vCPU-hours."]}}